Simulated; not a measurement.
{"formula": "La2Cu7Al3", "space_group": "P2/m", "property": "optical response and colour of a metal", "method": {"name": "r²SCAN", "program": "dft", "known_error": "In our tests on 21 metals, its reflectance near 633 nm missed the measured one by 4 percentage points in the median, but by 19 to 28 in copper, TiN and AuAl₂, and in an earlier test by 38 in VN."}, "notes": ["The spectrum is that of independent particles, without local fields or spin–orbit coupling. The free electrons' damping isn't calculated, but taken as 0.1 eV. The transitions between bands are smeared by 0.1 eV, and their lifetimes, which would smooth peaks and dips, are left out.", "A reflectance is a flat surface's at normal incidence, and the colour is that of its mirror reflection in daylight. They and ε are means over polarisations. The film is free-standing and has that mean ε, and the sunlight is AM1.5G. The sphere is far smaller than the wavelength, and a value for a range is a mean over photon energy.", "r²SCAN puts the filled d bands of Cu too high, so any transitions from them begin too low, in a true metal by some tenths of an eV. r²SCAN misplaces the f levels of La, so the transitions from or to them are unreliable.", "The lowest plasmon is taken as the first energy at which ε₁ rises through zero with an ε₂ under 2, or under 5 if that zero is sharp. The strongest peak of energy loss can lie far higher. Over 8 eV ε₁ often grazes zero, so the plasmon can be many eV wide, and another zero could have counted. Its energy hasn't been tested against measurement."], "values": {"unscreened_plasma_energy_of_free_electrons_eV": 4.4, "least_unscreened_plasma_energy_over_polarisations_eV": 3.91, "polarisation_of_plasmon_and_onset": "in the direction in which the crystal conducts best", "lowest_plasmon_eV": 13.0, "interband_onset_eV": null, "reflectance_percent": {"450 nm": 51, "550 nm": 49, "633 nm": 56, "650 nm": 59}, "permittivity_at_633_nm": {"ε1": -5.2, "ε2": 12}, "interband_ε2": {"0.5 eV": 95, "0.75 eV": 59, "1 eV": 38, "1.25 eV": 26, "1.5 eV": 19, "2 eV": 11, "3 eV": 11, "5 eV": 8.3}, "plasmonic_quality_−ε1/ε2_at_633_nm": 0.45, "colour_CIELAB": {"L*": 76, "a*": 5, "b*": -1, "C*": 5}, "sunlight_absorbed_by_an_opaque_piece_percent": 36, "daylight_through_a_10_nm_film_percent": 34, "width_of_hyperbolic_range_eV": 0.0, "absorption_of_a_small_sphere_in_water_um2_per_um3": {"400 to 700 nm": 21, "700 to 1350 nm": 4.9}, "mean_interband_ε2_from_800_to_2500_nm": 44}, "structure": {"cell": {"a": 5.251, "b": 4.182, "c": 9.024, "beta": 90.77}, "sites": [["La", "2m", 0.2533, 0, 0.2477], ["Cu", "1b", 0, 0.5, 0], ["Cu", "1e", 0.5, 0.5, 0], ["Cu", "1f", 0, 0.5, 0.5], ["Cu", "2m", 0.2435, 0, 0.5839], ["Cu", "2m", 0.2502, 0, 0.9179], ["Al", "1h", 0.5, 0.5, 0.5], ["Al", "2n", 0.239, 0.5, 0.7563]], "relaxed_in": "r²SCAN", "starting_structure": "a calculated one from the Materials Project"}, "ground_state": {"method": "r²SCAN", "program": "dft", "energy_above_hull_meV_per_atom": 0, "magnetic_order": "none"}, "notes_on_the_results": {"notes": ["The free electrons' plasma energy is 4.40 eV (4.7 along b, 4.6 at 12° from c and 3.9 at 12° from a). The plasmon is given for light polarised in the direction in which the crystal conducts best. That polarisation's ε₁ first rises through zero at 3.79 eV, but with an ε₂ of 7.2 that is too damped to count as a plasmon. The lowest zero that is sharp, or has little loss, is the plasmon at 13.00 eV.", "For light polarised in the direction in which the crystal conducts best, the ε₂ of the transitions between bands is already over 1 at 0.3 eV, the lowest energy that is looked at, so no onset is given. A clear window, in which it stays under 1 just above the plasmon, is looked for only where the plasmon lies under 5 eV.", "At 633 nm, depending on the polarisation, the reflectance runs from 54 to 58%, a contrast of 4 points.", "The absorption of a small sphere of it in water has no strong, clear peak between 0.5 and 5 eV, but rises to 62 μm² per μm³ by 5 eV. The sphere's plasmon needs ε₁ near −3.5 and a small ε₂.", "From 3.79 eV to 4.65 eV, ε₁ is negative for one polarisation and positive for another. But to count as hyperbolic it has to be larger in size than ε₂ in both, and no such range is 0.05 eV wide. Within that stretch it comes nearest at 4.31 eV, where ε is −1.2 + 9.1i perpendicular to the bc plane and 1.2 + 8.6i along b."]}, "run_times": {"this_property": ["r²SCAN single point with independent-particle optics (12 atoms, 288 k-points, 72-point k-mesh for the optics, 168 bands, k·p interpolation between the k-points): 45 s on 16 vCPUs (AMD EPYC)."]}}